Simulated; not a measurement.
{"formula": "AgNb2Te4", "space_group": "Pm", "property": "electric field gradients and quadrupole couplings", "method": {"name": "r²SCAN+rVV10", "program": "dft", "known_error": "In our tests on 74 crystals, 83 quadrupole couplings of various elements lay typically 10% from the measured ones, and within 25% four times in five, though small ones can be far off."}, "notes": ["The gradients are for atoms at rest. Vzz is the tensor's principal value of largest size. A coupling is the size of eQVzz/h, for the isotope's tabulated quadrupole moment Q (Stone, IAEA, INDC(NDS)-0833, 2021). A site's number counts its element's sites in the structure's order.", "Spin–orbit coupling is left out, which can move the gradients at and beside Te. In our tests it moved some heavy elements' by next to nothing, and Bi's in Bi₂Se₃ by over half.", "At Ag, Te1, Te2, Te3 and Te4, a coarser mesh of k-points may change the gradient by up to a quarter, or by 0.04 × 10²¹ V/m² where it is small."], "caution": "Some of these results are doubtful; see the notes after them.", "structure": {"cell": {"a": 6.735, "b": 3.599, "c": 7.822, "beta": 107.11}, "sites": [["Ag", "1a", 0, 0, 0], ["Nb", "1a", 0.2595, 0, 0.4575], ["Nb", "1b", 0.6177, 0.5, 0.4408], ["Te", "1a", 0.4358, 0, 0.1713], ["Te", "1a", 0.9343, 0, 0.643], ["Te", "1b", 0.4554, 0.5, 0.726], ["Te", "1b", 0.9385, 0.5, 0.2591]], "relaxed_in": "r²SCAN+rVV10", "starting_structure": "a calculated one, made by putting other elements into a structure from the Materials Project or the Crystallography Open Database and relaxing it with the learned potential PET-OMat"}, "values": {"sites": {"Ag": {"Vzz_1e21_V_per_m2": -7.83, "asymmetry": 0.17}, "Nb1": {"Vzz_1e21_V_per_m2": -3.53, "asymmetry": 0.91, "Vzz_axis": "at 86° to its shortest bond (to Te)", "isotope": "93Nb", "quadrupole_coupling_size_MHz": 27.3, "highest_NQR_line_MHz": 4.23}, "Nb2": {"Vzz_1e21_V_per_m2": 4.75, "asymmetry": 0.21, "Vzz_axis": "along b", "isotope": "93Nb", "quadrupole_coupling_size_MHz": 36.7, "highest_NQR_line_MHz": 6.1}, "Te1": {"Vzz_1e21_V_per_m2": -9.08, "asymmetry": 0.27}, "Te2": {"Vzz_1e21_V_per_m2": 14.0, "asymmetry": 0.9}, "Te3": {"Vzz_1e21_V_per_m2": 13.0, "asymmetry": 0.65}, "Te4": {"Vzz_1e21_V_per_m2": 17.7, "asymmetry": 0.47}}}, "ground_state": {"method": "r²SCAN+rVV10", "program": "dft", "energy_above_hull_meV_per_atom": 21, "magnetic_order": "none"}, "notes_on_the_results": {"notes": ["By Löwdin's projections, Nb1's d orbitals hold 4.34 electrons, and dxy + dx²−y² − (dxz + dyz)/2 − dz² is −0.12, with z along the axis of Vzz; Nb2's d orbitals hold 4.37 electrons, and dxy + dx²−y² − (dxz + dyz)/2 − dz² is +0.14, with z along the axis of Vzz. These counts move charge from anions to cations, so they compare only between sites with like neighbours, and to about 0.03 electron. A positive imbalance makes Vzz more positive, but uneven p orbitals, which aren't counted, often outweigh it.", "Where the asymmetry is near 1, Vzz's sign and axis say little."]}, "run_times": {"this_property": ["r²SCAN+rVV10 single point with electric field gradients, 2 runs (7 atoms): 20 s (1,008 k-points) and 45 s (2,160 k-points) on 16 vCPUs (AMD EPYC).", "r²SCAN+rVV10 single point (7 atoms, 480 k-points): 26 s on 16 vCPUs (AMD EPYC).", "Together these used 24 vCPU-minutes."]}}